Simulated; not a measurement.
{"material": "amorphous TeO₂", "defect": "V in place of Te", "method": "These results are calculated by density functional theory, in the hybrid HSE06 unless a key names another functional. The film is modelled by 6 periodic cells, with no surface, which were chosen from 8 for a low energy and a wide gap. First the learned potential PET-MAD-S 1.6 quenched them from the melt at about 50 K/ps, with springs to keep hot anions from pairing. r²SCAN then aged each by keeping whichever of over 100 local disturbances lowered it, and r²SCAN+rVV10 relaxed it to zero stress. Plain r²SCAN then relaxed its atoms once more. Each site is a random Te atom of a cell. The film only relaxes about the defect, and isn't melted or annealed with it, so an impurity that was there during growth may be bonded otherwise. Our plane-wave PAW DFT code relaxed each charge at fixed volume and spin, first in r²SCAN (500 eV) from distorted starts and from the neighbouring charges' structures, and then in HSE06 (450 eV) from the best of those, at Γ. Spin–orbit coupling and zero-point motion are left out. Charged cells have Kumagai and Oba's correction, and vertical levels that of Gake et al., both in our own code, with the film's dielectric constants from perturbation theory in r²SCAN, at Γ in one to three of its cells.", "known_error": "In our tests, mostly on vacancies, H and main-group guests in oxides and nitrides, a site's thermodynamic level in HSE06 moved by 0.05 eV in VASP at the same structures (root mean square), by 0.2 in a cell four times as large, and by 0.2 with 60% more starts, which moved a mean of six sites by 0.1. Most hardly moved, and a few by 1 eV or more. Those starts moved HSE06's vertical levels by 0.4 eV, and formation energies in both HSE06 and r²SCAN by 0.2, apart from two sites in Si₃N₄. Where we compared them, HSE06's gaps of such cells lay from about 1.5 eV under measured ones (SiO₂ and AlN) to about 1 over (Nb₂O₅), so whether a level near an edge is in a real film's gap isn't settled.", "check_against_measurements": "In HSE06, eleven vertical levels in amorphous oxides were 0.9 eV from measured absorption, photoemission and detrapping energies (root mean square), which misses our bar of 0.6, though an absorption also has the attraction that these leave out. The error in a change was 1.2 eV, against 2.1 for predicting none. HSE06's thermodynamic levels in two silicate glasses failed against redox potentials in melts: under 80% of pairs were in order, and changes were worse than predicting none. A melt compensates each charge and these cells don't, and the errors follow the defect's charge, by about 1 eV for each unit.", "definitions": "A level is the Fermi level at which two relaxed charges are equal in energy, whatever barrier lies between them. A vertical level keeps the atoms of its first charge, and has no attraction between electron and hole. Each method's edges are its own highest filled and lowest empty levels of the same cell with nothing added. They can be tail states, and they and the film's own traps can lie on the miscoordinated atoms that a fast quench leaves. U is the level at which a charge gains an electron less that at which it loses one. It is given only at sites where every carrier is on or beside the defect, and the spin on the V changes in both steps with no bond between anions made or broken, so its mean needn't be the difference of the mean levels. A carrier counts as spread if under about half of it lies in a sphere of 15 atoms' volume. So small a cell can't hold a shallow, hydrogen-like state. A state with no unpaired electron is spin-restricted. Each method has its own state of each charge, which is the lowest that it found, except that one with a spread carrier has to be 0.7 eV lower to count, and one with a carrier trapped elsewhere 0.5 eV. Charges that weren't tried can be lower, as the film itself can trap further carriers. A bond is any contact within 0.45 Å of the covalent radii's sum that no third atom bridges at over 80°. Formation energies have the Fermi level at the method's own valence edge, and exchange atoms with bcc V and trigonal Te. They leave out what the glass itself gained, where undoing the defect shows a gain. If the V held all the change, its formal valence would be the charge plus 4. An atom's spin or share is that in its Voronoi cell.", "charges_tried": ["+1", "0", "−1", "−2"], "site": "3 of 6", "place_angstrom": [9.13, 7.36, 1.74], "bonds_of_the_Te_that_was_there_in_r2scan": "O at 1.88, O at 1.91, O at 2.06, O at 2.13 Å", "the_host_cells_atoms_by_number_of_bonds_in_r2scan": {"O": {"1": 4, "2": 59, "3": 5}, "Te": {"3": 6, "4": 21, "5": 7}}, "structure_before_relaxing_made_from_the_r2scan_host": {"lattice_angstrom": [[11.689, 0.413, 0.108], [0.408, 12.159, -0.186], [0.103, -0.189, 11.283]], "positions_angstrom": {"O1": [3.26, 4.94, 6.33], "O2": [4.18, 8.96, 10.59], "O3": [10.74, 4.18, 10.02], "O4": [5.55, 7.62, 1.23], "O5": [5.64, 3.93, 7.05], "O6": [0.35, 11.66, 9.03], "O7": [6.47, 4.13, 11.32], "O8": [8.82, 3.0, 3.57], "O9": [9.01, 12.42, 3.95], "O10": [1.46, 7.11, 0.15], "O11": [7.77, 5.45, 6.95], "O12": [10.88, 8.06, 4.29], "O13": [7.81, 9.71, 9.44], "O14": [1.95, 4.43, 10.61], "O15": [10.85, 7.01, 6.99], "O16": [8.89, 3.19, 0.95], "O17": [8.99, 0.51, 8.38], "O18": [0.44, 1.87, 5.2], "O19": [8.43, 5.95, 0.67], "O20": [6.99, 1.53, 10.5], "O21": [9.34, 10.75, 6.12], "O22": [8.94, 6.04, 4.64], "O23": [3.32, 7.07, 8.17], "O24": [5.22, 1.36, 7.02], "O25": [9.99, 0.0, 0.33], "O26": [1.69, 9.09, 3.88], "O27": [10.62, 7.76, 0.66], "O28": [4.15, 11.23, 5.41], "O29": [8.18, 9.56, 4.22], "O30": [6.61, 2.47, 1.99], "O31": [1.73, 1.72, 9.94], "O32": [3.09, 8.32, 1.69], "O33": [6.19, 5.41, 9.15], "O34": [1.6, 1.04, 2.68], "O35": [4.72, 3.92, 3.41], "O36": [8.31, 3.49, 9.14], "O37": [-0.43, -0.4, 6.59], "O38": [5.25, 12.32, 0.53], "O39": [4.53, 6.67, 3.9], "O40": [9.64, 10.31, 2.04], "O41": [8.12, 8.68, 0.53], "O42": [9.12, 7.38, 9.28], "O43": [6.41, 10.2, 6.38], "O44": [9.87, 3.98, 5.93], "O45": [3.16, 2.78, 8.02], "O46": [11.67, 6.57, 9.51], "O47": [6.04, 2.11, 4.54], "O48": [1.32, 6.47, 2.78], "O49": [2.12, 3.72, 2.27], "O50": [3.59, 11.19, 2.5], "O51": [4.33, 10.13, 8.07], "O52": [3.75, 5.55, 1.47], "O53": [4.48, 1.19, 9.74], "O54": [6.17, 12.07, 3.06], "O55": [6.7, 7.77, 7.94], "O56": [3.46, 1.34, 4.48], "O57": [1.02, 9.96, -0.29], "O58": [2.28, 9.59, 6.5], "O59": [5.37, 9.34, 3.53], "O60": [10.89, 2.61, 7.91], "O61": [13.44, 7.4, 5.84], "O62": [10.43, 5.86, 2.52], "O63": [10.73, 1.4, 2.59], "O64": [6.58, 7.69, 5.28], "O65": [7.82, 2.35, 6.4], "O66": [0.48, 2.58, 0.81], "O67": [7.73, 11.53, 0.38], "O68": [3.0, 11.38, 9.91], "Te69": [7.51, 4.32, 1.57], "Te70": [2.09, 5.96, 7.38], "Te71": [4.98, 1.97, 2.93], "Te72": [4.38, 9.57, 6.23], "Te73": [6.7, 0.92, 5.91], "Te74": [9.26, 10.42, 0.15], "Te75": [0.16, 5.71, -0.1], "Te76": [0.6, 11.78, -0.38], "Te77": [10.84, 6.19, 4.36], "Te78": [8.11, 4.29, 5.34], "Te79": [9.74, 10.68, 4.1], "Te80": [10.57, 11.31, 7.82], "Te81": [5.95, 5.99, 7.35], "Te82": [7.79, 8.96, 6.11], "Te83": [2.77, 12.04, 4.05], "Te84": [2.89, 9.55, 9.37], "Te85": [10.13, 6.02, 8.36], "Te86": [2.26, 3.03, 0.23], "Te87": [6.46, 3.32, 9.58], "Te88": [9.98, 2.54, 9.64], "Te89": [4.12, 3.04, 6.4], "Te90": [8.81, 1.54, 2.38], "Te91": [10.5, 1.92, 6.14], "Te92": [3.95, 7.2, 0.35], "Te93": [7.35, 7.98, 9.83], "Te94": [6.05, 7.59, 3.32], "Te95": [1.2, 8.15, 1.98], "Te96": [6.43, 12.06, 10.26], "Te97": [5.39, 10.77, 1.97], "Te98": [0.35, 2.43, 2.8], "Te99": [0.9, 8.7, 5.53], "Te100": [2.93, 0.85, 8.75], "Te101": [3.2, 5.15, 3.25], "V102": [9.13, 7.36, 1.74]}}, "gap_in_hse06_ev": 3.94, "gap_in_r2scan_ev": 3.1, "levels": [{"charges": "+1/0", "above_valence_edge_in_hse06_ev": 2.25, "below_conduction_edge_in_hse06_ev": 1.7, "above_valence_edge_in_r2scan_ev": 2.14}, {"charges": "0/−1", "above_valence_edge_in_hse06_ev": 2.65, "below_conduction_edge_in_hse06_ev": 1.3, "above_valence_edge_in_r2scan_ev": 2.36}, {"charges": "−1/−2", "above_valence_edge_in_hse06_ev": 3.39, "below_conduction_edge_in_hse06_ev": 0.56, "above_valence_edge_in_r2scan_ev": 2.9}], "vertical_levels": [{"from_charge": "0", "to_charge": "+1", "above_valence_edge_in_hse06_ev": 0.62, "below_conduction_edge_in_hse06_ev": 3.32}, {"from_charge": "−1", "to_charge": "0", "above_valence_edge_in_hse06_ev": 1.14, "below_conduction_edge_in_hse06_ev": 2.8}, {"from_charge": "−2", "to_charge": "−1", "above_valence_edge_in_hse06_ev": 2.15, "below_conduction_edge_in_hse06_ev": 1.8}], "u_by_charge_in_hse06_ev": {"0": 0.4, "−1": 0.74}, "states_in_hse06": [{"charge": "+1", "unpaired_electrons": 0, "lowest_of_the_charges_tried_at_fermi_levels": "below 2.25 eV", "formation_energy_in_r2scan_ev": -6.42, "correction_included_in_hse06_ev": -0.15, "bonds_of_the_added_V": "O at 1.64, O at 1.67, O at 1.71, O at 1.78 Å", "other_minima": [{"uncorrected_energy_over_this_in_hse06_ev": 0.22, "unpaired_electrons": 0}], "unpaired_electrons_tried_in_either_method": [0], "starts": {"HSE06": 2, "r²SCAN": 12}, "largest_force_ev_per_angstrom": 0.034, "relaxed_positions_of_atoms_that_moved_over_0.15_angstrom": {"O1": [2.36, 4.8, 6.5], "O2": [4.68, 8.81, 10.41], "O3": [10.96, 4.14, 9.97], "O4": [5.62, 7.47, 1.17], "O5": [4.69, 4.24, 7.83], "O6": [0.54, 11.51, 9.02], "O7": [6.85, 4.06, 11.13], "O8": [8.62, 2.96, 3.28], "O9": [9.02, 12.58, 4.07], "O10": [1.34, 6.91, 0.0], "O11": [7.51, 4.84, 7.36], "O12": [10.81, 8.36, 4.84], "O13": [8.03, 9.69, 9.44], "O14": [1.82, 4.24, 10.63], "O15": [11.4, 6.58, 6.97], "O16": [8.97, 2.9, 0.81], "O17": [9.31, 0.71, 8.48], "O18": [0.3, 1.77, 5.05], "O19": [8.92, 6.04, 0.59], "O20": [7.01, 1.37, 10.36], "O21": [9.34, 11.0, 6.25], "O22": [9.08, 6.25, 5.84], "O23": [3.81, 6.97, 7.79], "O24": [5.14, 1.7, 6.95], "O25": [9.92, -0.26, 0.04], "O26": [1.63, 9.57, 4.07], "O27": [10.73, 7.88, 1.19], "O28": [4.23, 11.38, 5.41], "O29": [8.23, 9.74, 4.28], "O30": [6.43, 2.55, 1.82], "O31": [1.76, 1.5, 10.1], "O32": [3.08, 8.32, 1.29], "O33": [6.02, 5.9, 9.27], "O35": [4.53, 3.98, 3.32], "O36": [8.69, 3.2, 9.18], "O39": [4.47, 6.75, 3.77], "O40": [9.67, 10.82, 2.2], "O41": [8.17, 8.6, 1.36], "O42": [9.17, 7.41, 8.63], "O45": [2.68, 2.41, 7.82], "O46": [11.47, 6.52, 9.56], "O47": [6.01, 2.32, 4.43], "O49": [1.91, 3.84, 2.23], "O51": [4.57, 10.16, 8.04], "O53": [4.49, 1.09, 9.59], "O55": [6.61, 7.96, 7.83], "O56": [3.47, 1.5, 4.5], "O57": [0.87, 9.64, -0.39], "O58": [2.47, 9.78, 6.73], "O60": [11.15, 2.6, 7.91], "O61": [13.56, 7.74, 5.89], "O62": [9.36, 6.57, 3.26], "O63": [10.69, 1.24, 2.64], "O66": [0.38, 2.46, 0.85], "O67": [7.62, 11.4, 0.44], "O68": [3.15, 11.14, 10.04], "Te69": [7.68, 4.0, 1.61], "Te70": [2.01, 6.35, 7.43], "Te71": [4.83, 2.13, 2.92], "Te72": [4.47, 9.69, 6.15], "Te73": [6.48, 1.09, 5.78], "Te74": [9.17, 10.32, 0.43], "Te75": [0.06, 5.37, -0.22], "Te76": [0.57, 11.45, -0.39], "Te77": [10.63, 6.53, 4.77], "Te78": [8.1, 4.33, 5.67], "Te79": [9.78, 10.82, 4.28], "Te81": [5.6, 6.01, 7.49], "Te84": [3.31, 9.42, 9.3], "Te85": [10.19, 5.86, 8.22], "Te86": [2.17, 2.91, 0.4], "Te87": [6.83, 3.12, 9.54], "Te88": [10.34, 2.36, 9.66], "Te89": [3.77, 3.2, 6.56], "Te90": [8.79, 1.29, 2.4], "Te92": [4.09, 7.1, 0.21], "Te93": [7.49, 7.95, 9.52], "Te95": [1.16, 8.07, 1.54], "Te96": [6.3, 11.97, 10.28], "Te98": [0.18, 2.35, 2.87], "Te99": [1.02, 9.08, 5.69], "Te100": [2.83, 0.65, 8.82], "Te101": [3.02, 5.3, 3.14], "V102": [9.23, 7.27, 1.63]}}, {"charge": "0", "unpaired_electrons": 1, "carriers": "on or beside the defect", "lowest_of_the_charges_tried_at_fermi_levels": "above 2.25 eV and below 2.65 eV", "formation_energy_in_r2scan_ev": -4.28, "bonds_of_the_added_V": "O at 1.62, O at 1.81, O at 1.94, O at 1.97, O at 1.98 Å", "atoms_with_most_spin": [{"atom": "V102", "spin": 0.97}], "other_minima": [{"uncorrected_energy_over_this_in_hse06_ev": 0.24, "unpaired_electrons": 1}], "unpaired_electrons_tried_in_either_method": [1], "starts": {"HSE06": 2, "r²SCAN": 18}, "largest_force_ev_per_angstrom": 0.034, "relaxed_positions_of_atoms_that_moved_over_0.15_angstrom": {"O1": [3.19, 4.67, 6.08], "O2": [4.04, 9.02, 10.72], "O3": [10.63, 4.42, 10.09], "O5": [5.53, 3.93, 7.22], "O6": [-0.19, 11.62, 9.39], "O7": [6.47, 4.25, 11.42], "O8": [9.03, 3.14, 3.43], "O9": [8.89, 12.54, 3.73], "O10": [1.69, 7.13, 0.13], "O13": [7.61, 9.72, 9.17], "O15": [11.09, 7.02, 6.98], "O16": [8.93, 3.49, 0.65], "O17": [9.0, 0.01, 7.9], "O18": [0.42, 2.05, 5.21], "O19": [8.27, 6.39, 0.32], "O20": [6.75, 1.65, 10.41], "O21": [10.72, 11.02, 5.37], "O23": [3.44, 6.77, 7.96], "O24": [5.37, 1.33, 7.22], "O25": [9.99, -0.94, 0.74], "O26": [1.57, 8.91, 3.89], "O27": [10.93, 7.96, 0.6], "O28": [3.95, 11.13, 5.48], "O29": [8.13, 10.2, 4.73], "O30": [6.8, 2.25, 2.24], "O31": [1.5, 1.73, 9.92], "O32": [3.15, 8.11, 1.88], "O33": [6.22, 5.57, 9.08], "O35": [4.75, 3.8, 3.52], "O36": [8.14, 3.61, 9.18], "O37": [0.04, 0.15, 7.06], "O39": [4.79, 6.58, 3.91], "O40": [8.7, 8.65, 2.51], "O41": [8.56, 9.02, -0.06], "O42": [9.14, 7.5, 8.96], "O43": [6.18, 10.24, 6.54], "O45": [3.05, 2.68, 7.93], "O47": [6.04, 1.94, 4.69], "O48": [0.94, 6.45, 2.56], "O50": [3.51, 11.06, 2.58], "O51": [4.12, 10.11, 8.14], "O52": [3.97, 5.49, 1.45], "O53": [4.17, 1.17, 9.82], "O54": [6.11, 11.93, 3.06], "O57": [1.07, 9.75, -0.36], "O58": [2.14, 9.41, 6.52], "O60": [10.67, 2.87, 8.01], "O61": [13.5, 7.22, 5.71], "O62": [9.92, 6.12, 2.2], "O63": [10.75, 1.28, 2.75], "O64": [6.76, 7.81, 5.29], "O67": [7.82, 11.7, -0.07], "O68": [2.57, 11.31, 9.84], "Te69": [7.86, 4.84, 1.33], "Te70": [2.14, 5.76, 7.2], "Te71": [5.13, 1.78, 3.0], "Te72": [4.17, 9.51, 6.34], "Te73": [6.83, 0.9, 6.1], "Te74": [9.1, 10.64, -0.89], "Te75": [0.25, 5.87, -0.05], "Te76": [0.44, 11.49, -0.19], "Te77": [10.71, 6.22, 3.91], "Te79": [9.67, 10.75, 3.86], "Te80": [11.03, 11.36, 7.6], "Te82": [7.62, 9.1, 6.35], "Te84": [2.74, 9.43, 9.47], "Te85": [10.3, 6.08, 8.32], "Te87": [6.31, 3.5, 9.69], "Te88": [9.83, 2.82, 9.79], "Te89": [4.16, 2.9, 6.41], "Te91": [10.54, 2.07, 6.26], "Te93": [7.41, 7.92, 9.7], "Te94": [6.23, 7.57, 3.31], "Te96": [6.18, 12.19, 10.18], "Te97": [5.27, 10.63, 2.02], "Te98": [0.27, 2.31, 2.89], "Te99": [0.78, 8.43, 5.52], "Te100": [2.66, 0.86, 8.75], "Te101": [3.38, 5.05, 3.19], "V102": [9.26, 7.74, 1.28]}}, {"charge": "−1", "unpaired_electrons": 2, "carriers": "on or beside the defect", "lowest_of_the_charges_tried_at_fermi_levels": "above 2.65 eV and below 3.39 eV", "formation_energy_in_r2scan_ev": -1.92, "correction_included_in_hse06_ev": 0.07, "bonds_of_the_added_V": "O at 1.82, O at 1.88, O at 1.90, O at 2.06, O at 2.10 Å", "atoms_with_most_spin": [{"atom": "V102", "spin": 1.82}], "other_minima": [{"uncorrected_energy_over_this_in_hse06_ev": 0.12, "unpaired_electrons": 2}, {"uncorrected_energy_over_this_in_hse06_ev": 0.19, "unpaired_electrons": 0, "carriers": "some trapped elsewhere in the film"}], "unpaired_electrons_tried_in_either_method": [0, 2], "starts": {"HSE06": 3, "r²SCAN": 27}, "largest_force_ev_per_angstrom": 0.042, "relaxed_positions_of_atoms_that_moved_over_0.15_angstrom": {"O1": [3.12, 4.83, 6.09], "O3": [10.83, 4.22, 9.83], "O6": [0.45, 11.22, 9.08], "O7": [6.51, 4.31, 11.31], "O8": [9.08, 2.98, 3.6], "O9": [8.79, 12.24, 3.46], "O10": [1.53, 7.03, 0.04], "O12": [10.61, 8.27, 4.43], "O13": [7.65, 9.81, 9.24], "O14": [1.77, 4.35, 10.81], "O16": [9.03, 3.62, 0.59], "O17": [9.0, -0.3, 9.12], "O18": [0.24, 1.73, 5.29], "O19": [8.51, 6.38, 0.1], "O20": [6.85, 1.73, 10.47], "O21": [9.18, 10.78, 6.43], "O22": [8.9, 5.86, 4.53], "O23": [3.4, 6.95, 7.94], "O24": [5.06, 1.27, 7.14], "O25": [10.11, -0.26, 0.43], "O26": [1.51, 9.31, 3.9], "O27": [10.94, 8.08, 0.45], "O28": [4.22, 11.09, 5.37], "O29": [8.14, 9.69, 4.31], "O30": [6.85, 2.24, 2.29], "O31": [1.56, 1.71, 10.03], "O32": [3.02, 8.08, 1.69], "O33": [6.19, 5.53, 9.05], "O34": [1.62, 1.05, 2.87], "O35": [4.69, 3.85, 3.55], "O36": [8.23, 3.63, 9.14], "O37": [-0.62, -0.47, 6.72], "O39": [4.95, 6.53, 3.76], "O40": [9.68, 9.81, 2.09], "O41": [8.06, 9.02, 0.21], "O42": [9.12, 7.66, 9.08], "O44": [9.79, 3.84, 6.11], "O47": [6.03, 2.02, 4.72], "O48": [0.67, 6.62, 2.52], "O49": [2.1, 3.88, 2.35], "O52": [3.94, 5.45, 1.37], "O53": [4.3, 1.42, 9.88], "O56": [3.56, 1.2, 4.5], "O57": [1.31, 9.87, -0.18], "O60": [10.56, 2.28, 8.04], "O61": [13.44, 7.44, 5.68], "O62": [9.72, 6.54, 2.34], "O63": [10.74, 1.11, 2.96], "O65": [7.74, 1.82, 6.78], "O66": [0.32, 2.5, 1.06], "O67": [7.81, 11.8, 0.04], "Te69": [7.9, 4.97, 1.15], "Te70": [2.09, 5.95, 7.17], "Te71": [5.13, 1.83, 3.02], "Te73": [6.51, 0.69, 6.05], "Te74": [9.11, 10.75, -0.77], "Te77": [10.79, 6.51, 3.89], "Te79": [9.75, 10.53, 3.77], "Te80": [10.59, 10.91, 7.76], "Te85": [10.1, 6.16, 8.31], "Te86": [2.06, 2.99, 0.53], "Te87": [6.37, 3.52, 9.57], "Te88": [9.82, 2.72, 9.84], "Te91": [10.25, 1.81, 6.23], "Te94": [6.31, 7.67, 3.27], "Te95": [1.02, 8.25, 1.51], "Te96": [6.25, 12.31, 10.23], "Te98": [0.16, 2.18, 3.16], "Te100": [2.79, 1.0, 8.84], "Te101": [3.4, 5.15, 3.16], "V102": [9.28, 7.99, 1.2]}}, {"charge": "−2", "unpaired_electrons": 3, "carriers": "on or beside the defect", "lowest_of_the_charges_tried_at_fermi_levels": "above 3.39 eV", "formation_energy_in_r2scan_ev": 0.99, "correction_included_in_hse06_ev": 0.28, "bonds_of_the_added_V": "O at 1.99, O at 1.99, O at 2.10, O at 2.12, O at 2.12 Å", "atoms_with_most_spin": [{"atom": "V102", "spin": 2.64}], "other_minima": [{"uncorrected_energy_over_this_in_hse06_ev": -0.08, "unpaired_electrons": 1, "carriers": "some trapped elsewhere in the film"}], "unpaired_electrons_tried_in_either_method": [1, 3], "starts": {"HSE06": 3, "r²SCAN": 19}, "largest_force_ev_per_angstrom": 0.019, "relaxed_positions_of_atoms_that_moved_over_0.15_angstrom": {"O1": [3.13, 4.79, 6.08], "O3": [10.84, 4.24, 9.76], "O4": [5.7, 7.62, 1.2], "O6": [0.45, 11.24, 9.08], "O7": [6.58, 4.3, 11.33], "O8": [9.07, 3.02, 3.54], "O9": [8.82, 12.3, 3.53], "O10": [1.59, 7.06, 0.02], "O11": [7.76, 5.51, 6.8], "O12": [10.61, 8.19, 4.24], "O13": [7.66, 9.83, 9.17], "O14": [1.82, 4.38, 10.81], "O16": [9.08, 3.59, 0.54], "O17": [9.0, -0.25, 9.1], "O18": [0.28, 1.74, 5.26], "O19": [8.54, 6.37, 0.05], "O20": [6.86, 1.73, 10.47], "O21": [9.15, 10.8, 6.42], "O22": [8.9, 5.89, 4.45], "O23": [3.4, 6.89, 7.95], "O24": [5.1, 1.25, 7.13], "O25": [10.11, -0.31, 0.45], "O26": [1.55, 9.28, 3.93], "O27": [11.01, 8.05, 0.58], "O28": [4.16, 11.06, 5.39], "O29": [8.12, 9.72, 4.33], "O30": [6.85, 2.22, 2.27], "O31": [1.58, 1.72, 10.0], "O32": [3.08, 8.05, 1.71], "O33": [6.23, 5.54, 9.03], "O34": [1.64, 1.04, 2.83], "O35": [4.72, 3.82, 3.54], "O37": [-0.63, -0.46, 6.68], "O39": [5.05, 6.47, 3.72], "O40": [9.55, 9.9, 2.07], "O41": [8.06, 9.1, 0.12], "O42": [9.11, 7.69, 9.03], "O44": [9.81, 3.87, 6.04], "O47": [6.04, 2.0, 4.7], "O48": [0.81, 6.56, 2.53], "O49": [2.16, 3.84, 2.35], "O52": [3.98, 5.42, 1.36], "O53": [4.32, 1.4, 9.86], "O56": [3.56, 1.17, 4.5], "O57": [1.33, 9.91, -0.17], "O60": [10.59, 2.3, 7.98], "O61": [13.45, 7.4, 5.69], "O62": [9.94, 6.21, 2.2], "O63": [10.76, 1.15, 2.9], "O64": [6.68, 7.77, 5.2], "O65": [7.78, 1.81, 6.74], "O66": [0.37, 2.52, 1.03], "O67": [7.83, 11.79, 0.01], "Te69": [8.02, 4.98, 1.15], "Te70": [2.09, 5.9, 7.17], "Te71": [5.14, 1.81, 3.01], "Te73": [6.55, 0.67, 6.03], "Te74": [9.1, 10.69, -0.79], "Te75": [0.06, 5.85, -0.13], "Te77": [10.84, 6.4, 3.82], "Te78": [8.2, 4.35, 5.22], "Te79": [9.72, 10.55, 3.75], "Te80": [10.56, 10.95, 7.75], "Te85": [10.11, 6.18, 8.31], "Te86": [2.11, 3.02, 0.47], "Te87": [6.39, 3.53, 9.61], "Te88": [9.85, 2.73, 9.79], "Te91": [10.28, 1.82, 6.18], "Te94": [6.36, 7.67, 3.26], "Te95": [1.05, 8.21, 1.55], "Te96": [6.28, 12.29, 10.21], "Te98": [0.2, 2.2, 3.09], "Te100": [2.81, 0.97, 8.83], "Te101": [3.44, 5.13, 3.14], "V102": [9.16, 7.96, 1.31]}}]}